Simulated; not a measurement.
{"material": "Sc on AlGaSb₂(110)", "family": "semiconductors under one contact", "design": {"semiconductor": "AlGaSb2", "face": "(110)", "contact": "Sc"}, "name": "Sc on AlGaSb₂(110)", "semiconductor": "AlGaSb2", "semiconductor_face": "(110)", "contact": "Sc", "contact_structure": "hcp", "contact_space_group": "P6_3/mmc", "spin": "none, so any magnetic order is left out", "terminating_element": null, "segregated_element": null, "method": "Periodic cells of alternating semiconductor and contact, each with two interfaces and its own orientation of the contact, which takes the strain. The learned potential PET-MAD chose each cell's endings and arrangement. Our DFT code then relaxed all but the semiconductor's middle in r²SCAN (PAW, 480 eV). A barrier joins r²SCAN's Fermi level to the bulk's HSE06 band edges through the electrostatic potential in that middle, with spin–orbit coupling in the valence edge. It and the interface energy are means of the cell's two interfaces. The interface energy is against the bulk semiconductor and the strained contact, whose strain energy is the learned potential's, at the chemical potentials given, which are in the middle of any range that is left free, and against the pure element for any added atoms. That with no reservoir has each cell at the potentials that favour it least, of those that the two crystals allow with the difference between the two mixed elements held as given. A relaxation has settled once its forces are under 0.12 eV/Å and the next step promises under 0.03 eV, or once they are under 0.35 eV/Å and two steps have gained under 0.03 eV.", "check_against_measurements": {"summary": "The calculated electron barriers were compared with 84 published values, for cleanly laid metals and a few silicides on 16 semiconductors, and their difference between two semiconductors under one contact was 0.42 eV off (root mean square), or 0.38 eV without two partly finished cases. Diamond, SiC, GaN and ZnO were then set aside, as their barriers had been 0.6 to 1.2 eV off in separate checks of changing the contact, and on the other eleven it was 0.30 eV off, against 0.58 eV for predicting none, with barriers that were 0.16 eV too low on average, and nearly 0.4 eV on ZnS, ZnTe and CdTe. The difference between two contacts on one III–V crystal was worse than predicting none, and so was that between two nitrides or other such compounds on Si or Ge. On Ge, counting a later comparison, six of the seven contacts that were calculated under 0.35 eV measure 0.49 to 0.60. The ordered alloys, InAs, GaSb, AlSb, AlP, BP, BAs, BeTe, CdSe, the polar faces of CdS, compound contacts on any of these but Si and Ge, hole barriers, interface energies and the effect of changing the face are unchecked.", "properties": {"electron barrier": {"bar": "missed, with an error in a change of 0.42 eV, against a bar of 0.40 and 1.50 for predicting no change, once two partly finished cases are counted", "least_change_taken_as_resolved": "0.45 eV"}}, "failed": {"a barrier's change between two contacts on one III–V crystal": "an error in a change of 0.22 eV, against a bar of 0.40 and 0.17 for predicting no change", "a barrier's change between two nitrides or other such compounds on Si or Ge": "an error in a change of 0.36 eV, against a bar of 0.40 and 0.26 for predicting no change"}}, "notes": ["every interface is clean and at 0 K; the search lets the outer 3 to 4 Å of each crystal mix, which for a reactive metal can take up most or all of the contact, as that may be only 11 Å thick", "the search is short and can miss the lowest arrangement, and the barriers have no image lowering or band bending", "the k-mesh is shifted to leave out the zone's centre, so states at a band's very edge aren't sampled; a negative barrier means that the Fermi level lies in the band, and its size is rough", "VASP supplied the band edges' small steps from the k-mesh to the true extrema, and the spin–orbit shift", "the two mixed elements' chemical potentials differ as the energies of formation of AlSb and GaSb do, or as nearly as the contact allows", "AlGaSb₂ is an ordered crystal, which stands for the alloy with equal parts", "a parent compound's calculated gap is 0.2 to 0.4 eV too narrow, so this crystal's is probably narrower than the real alloy's"], "caution": "Some of these results are doubtful; see the notes after them.", "electron_barrier_eV": 0.53, "hole_barrier_eV": 0.32, "hse06_band_gap_eV": 0.85, "interface_energy_J_per_m2": -2.51, "interface_energy_with_no_reservoir_J_per_m2": -2.33, "values_are": "means over the cells", "cells_without_a_result": 0, "barrier_standard_error_eV": 0.23, "barrier_standard_error_is": "from the difference between a cell's two interfaces", "chemical_potentials_against_the_elements_eV": {"Al": -0.3, "Ga": -0.23, "Sb": -0.23, "Sc": 0.0}, "cells": [{"contact_face": "(10-10)", "contact_strains_percent": [6.8, -3.1], "area_angstrom2": 53.6, "formula": "Al11Ga14Sb30Sc31", "electron_barrier_eV": 0.53, "hole_barrier_eV": 0.32, "interface_energy_J_per_m2": -2.51, "rough_electron_barriers_at_the_semiconductors_upper_and_lower_faces_from_the_field_in_its_middle_eV": [0.31, 0.76], "k_mesh": [4, 4, 1], "largest_force_eV_per_angstrom": 0.071, "relaxation_settled": true, "thickest_mixed_layer_angstrom": 6.4, "contact_atoms": 31, "contact_atoms_over_3.6_angstrom_from_the_semiconductors": 5, "structure_from_the_learned_potential": {"lattice_angstrom": [[0.0, 6.152, 0.0], [-8.716, 0.0, 0.0], [2.351, 0.765, 43.511]], "species": ["Sc", "Sc", "Sc", "Sb", "Sb", "Sc", "Ga", "Sb", "Sc", "Sc", "Sc", "Sc", "Ga", "Sb", "Sc", "Sc", "Sb", "Al", "Sb", "Sb", "Al", "Sb", "Ga", "Ga", "Sb", "Sb", "Al", "Sb", "Al", "Ga", "Sb", "Ga", "Sb", "Sb", "Al", "Sb", "Al", "Ga", "Sb", "Ga", "Sb", "Sb", "Al", "Sb", "Al", "Ga", "Sb", "Ga", "Sb", "Sb", "Al", "Sb", "Al", "Ga", "Sb", "Ga", "Sb", "Al", "Sc", "Sb", "Sb", "Sb", "Sc", "Sc", "Sb", "Sc", "Sb", "Ga", "Sc", "Sc", "Ga", "Sc", "Sc", "Sc", "Sc", "Sc", "Sc", "Sc", "Sc", "Sc", "Sc", "Sc", "Sc", "Sc", "Sc", "Sc"], "cartesian_positions_angstrom": [[-8.09, 3.475, -17.608], [-5.349, 6.066, -17.517], [-2.405, 1.674, -17.297], [-5.132, 3.1, -16.935], [-8.342, 0.253, -16.936], [-2.427, 4.79, -16.9], [-4.032, 0.085, -15.048], [-0.748, 3.241, -15.01], [-6.684, 1.662, -14.861], [-6.66, 4.719, -14.68], [-3.647, 3.136, -14.176], [-1.361, 0.262, -14.149], [-5.876, 3.064, -12.541], [-7.715, 0.176, -12.487], [-4.8, 0.177, -12.343], [-8.671, 3.137, -12.148], [-2.495, 1.729, -11.847], [-6.423, 3.122, -9.985], [-4.356, 4.802, -9.862], [-0.013, 4.59, -9.706], [-2.266, 3.173, -9.625], [-6.517, 1.599, -7.722], [-4.406, 6.148, -7.61], [-8.679, 0.058, -7.594], [-2.208, 1.498, -7.575], [-4.358, 4.62, -5.448], [-6.537, 3.076, -5.448], [0.0, 4.62, -5.448], [-2.179, 3.076, -5.448], [-4.358, 0.0, -3.269], [-6.537, 1.532, -3.269], [0.0, 0.0, -3.269], [-2.179, 1.532, -3.269], [-4.358, 4.62, -1.09], [-6.537, 3.076, -1.09], [0.0, 4.62, -1.09], [-2.179, 3.076, -1.09], [-4.358, 0.0, 1.09], [-6.537, 1.532, 1.09], [0.0, 0.0, 1.09], [-2.179, 1.532, 1.09], [-4.358, 4.62, 3.269], [-6.537, 3.076, 3.269], [0.0, 4.62, 3.269], [-2.179, 3.076, 3.269], [-4.358, 0.0, 5.448], [-6.537, 1.532, 5.448], [0.0, 0.0, 5.448], [-2.179, 1.532, 5.448], [-8.711, 4.532, 7.55], [-2.23, 3.092, 7.601], [-4.405, 4.644, 7.663], [-6.527, 3.005, 7.684], [-8.511, 6.017, 9.673], [-2.138, 1.423, 9.692], [-4.472, 0.032, 9.87], [-6.544, 1.694, 10.032], [-2.406, 3.282, 11.575], [-0.018, 1.523, 12.0], [-8.669, 4.632, 12.059], [-4.55, 4.686, 12.016], [-2.393, 1.796, 13.844], [-2.32, 4.999, 14.011], [-6.243, 4.727, 14.342], [-6.062, 1.45, 15.562], [-0.462, 1.885, 15.893], [-8.741, 4.975, 15.851], [-4.022, 3.51, 15.788], [-4.428, 5.626, 17.35], [-6.934, 3.493, 17.528], [-1.567, 1.333, 18.419], [-1.539, 4.426, 18.235], [-7.378, 0.419, 18.237], [-4.192, 2.448, 18.409], [-3.046, 0.197, 20.378], [-8.631, 2.55, 20.282], [-5.802, 4.549, 20.221], [-5.874, 1.444, 21.093], [-2.865, 3.342, 21.156], [-8.761, 5.579, 21.076], [-4.42, 5.465, 23.063], [-1.423, 1.362, 23.177], [-7.324, 3.535, 23.13], [-7.268, 0.419, 23.941], [-4.38, 2.395, 23.838], [-1.523, 4.478, 23.926]]}, "structure_relaxed_in_r2scan": {"lattice_angstrom": [[0.0, 6.152, 0.0], [-8.716, 0.0, 0.0], [2.355, 0.792, 43.491]], "species": ["Sc", "Sc", "Sc", "Sb", "Sb", "Sc", "Ga", "Sb", "Sc", "Sc", "Sc", "Sc", "Ga", "Sb", "Sc", "Sc", "Sb", "Al", "Sb", "Sb", "Al", "Sb", "Ga", "Ga", "Sb", "Sb", "Al", "Sb", "Al", "Ga", "Sb", "Ga", "Sb", "Sb", "Al", "Sb", "Al", "Ga", "Sb", "Ga", "Sb", "Sb", "Al", "Sb", "Al", "Ga", "Sb", "Ga", "Sb", "Sb", "Al", "Sb", "Al", "Ga", "Sb", "Ga", "Sb", "Al", "Sc", "Sb", "Sb", "Sb", "Sc", "Sc", "Sb", "Sc", "Sb", "Ga", "Sc", "Sc", "Ga", "Sc", "Sc", "Sc", "Sc", "Sc", "Sc", "Sc", "Sc", "Sc", "Sc", "Sc", "Sc", "Sc", "Sc", "Sc"], "cartesian_positions_angstrom": [[-8.096, 3.417, -17.6], [-5.339, 6.097, -17.51], [-2.403, 1.657, -17.23], [-5.127, 3.119, -16.931], [-8.355, 0.214, -16.929], [-2.436, 4.783, -16.864], [-4.018, 0.112, -15.054], [-0.745, 3.241, -15.021], [-6.717, 1.662, -14.882], [-6.67, 4.711, -14.683], [-3.628, 3.096, -14.176], [-1.363, 0.299, -14.128], [-5.868, 3.084, -12.576], [-7.723, 0.138, -12.524], [-4.819, 0.167, -12.379], [-8.643, 3.092, -12.183], [-2.486, 1.714, -11.843], [-6.43, 3.166, -9.955], [-4.354, 4.818, -9.846], [-0.022, 4.591, -9.722], [-2.27, 3.168, -9.64], [-6.513, 1.595, -7.722], [-4.396, 6.163, -7.597], [-8.684, 0.059, -7.598], [-2.207, 1.506, -7.577], [-4.358, 4.62, -5.448], [-6.537, 3.076, -5.448], [0.0, 4.62, -5.448], [-2.179, 3.076, -5.448], [-4.358, 0.0, -3.269], [-6.537, 1.532, -3.269], [0.0, 0.0, -3.269], [-2.179, 1.532, -3.269], [-4.358, 4.62, -1.09], [-6.537, 3.076, -1.09], [0.0, 4.62, -1.09], [-2.179, 3.076, -1.09], [-4.358, 0.0, 1.09], [-6.537, 1.532, 1.09], [0.0, 0.0, 1.09], [-2.179, 1.532, 1.09], [-4.358, 4.62, 3.269], [-6.537, 3.076, 3.269], [0.0, 4.62, 3.269], [-2.179, 3.076, 3.269], [-4.358, 0.0, 5.448], [-6.537, 1.532, 5.448], [0.0, 0.0, 5.448], [-2.179, 1.532, 5.448], [-8.706, 4.552, 7.562], [-2.218, 3.095, 7.606], [-4.396, 4.649, 7.661], [-6.527, 3.008, 7.69], [-8.544, 6.026, 9.703], [-2.139, 1.432, 9.702], [-4.458, 0.024, 9.878], [-6.55, 1.678, 10.029], [-2.4, 3.248, 11.617], [0.033, 1.569, 12.083], [-8.672, 4.652, 12.087], [-4.575, 4.628, 11.98], [-2.414, 1.767, 13.885], [-2.334, 4.962, 14.033], [-6.282, 4.746, 14.325], [-6.129, 1.46, 15.495], [-0.47, 1.885, 15.9], [-8.769, 4.975, 15.853], [-4.113, 3.503, 15.77], [-4.428, 5.636, 17.354], [-6.92, 3.492, 17.52], [-1.537, 1.349, 18.462], [-1.522, 4.461, 18.25], [-7.344, 0.389, 18.232], [-4.182, 2.476, 18.409], [-3.064, 0.174, 20.366], [-8.587, 2.594, 20.287], [-5.778, 4.56, 20.216], [-5.86, 1.467, 21.046], [-2.818, 3.306, 21.116], [-8.752, 5.618, 21.045], [-4.414, 5.462, 23.07], [-1.395, 1.332, 23.21], [-7.322, 3.578, 23.134], [-7.245, 0.439, 23.922], [-4.362, 2.392, 23.779], [-1.525, 4.468, 23.896]]}}], "notes_on_the_results": {"notes": ["in cell 1 the two interfaces together are rich in the semiconductor's anions, as the search could choose among a face's endings and add atoms; a real contact with fewer to draw on could have another barrier", "in its cell the two crystals have mixed, so the interface isn't abrupt: the barrier there is that of the mixed layer found, and not of the contact's own crystal and face, and the interface energy includes the heat of that reaction, as far as this thin cell and short search let it go", "the search could add or remove atoms at the chemical potentials given, as if from a reservoir, and the interface energy includes what that gained; had the two crystals been their only source, with pure elements left over or the alloy's proportions shifted, the same cells would give −2.33 J/m², or less if those elements reacted in turn"]}, "run_times": ["structure search with the learned potential PET-MAD, 7 runs (86 to 166 atoms): 555 to 950 s each on 16 vCPUs (AMD EPYC).", "r²SCAN relaxation in our DFT code (86 atoms): 62 s on 16 vCPUs (AMD EPYC).", "r²SCAN single point in our DFT code (86 atoms): 339 s on 16 vCPUs (AMD EPYC)."]}